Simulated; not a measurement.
{"formula": "ScPaGe2O8", "space_group": "I-4m2", "property": "refractive index and optical absorption", "method": {"name": "r²SCAN by independent particles, moved to HSE06's gap, without excitons, local fields, phonons or spin–orbit coupling", "program": "dft", "known_error": "In our tests on 54 crystals with direct gaps over 1.2 eV, it missed the refractive index measured below the gap by 3% on average, while Abbe numbers were about a quarter too high, and absorption near the edge was often only half the measured."}, "notes": ["If p, d or f levels of Pa form a band edge, spin–orbit coupling mixes them, which can brighten a weak or forbidden transition, though not one that parity forbids. r²SCAN misplaces the f levels of Pa, so the transitions from or to them are unreliable.", "The onsets share the error of HSE06's gap. In our three tests on gaps that end in an empty f level, HSE06 without spin–orbit coupling lay 0 to 1.1 eV above the measured optical gap.", "Coordinates of k are in the reciprocal axes of the conventional cell.", "The remaining notes are on the crystal's structure and ground state.", "Few compounds of Pa have been made, so a missing competing phase is likelier than usual.", "Where empty 5f levels set the gap, that in r²SCAN can be far narrower than a hybrid functional's, and we haven't tested it against measurement.", "With spin–orbit coupling a gap in r²SCAN is usually too narrow, so it needn't be nearer the real one than the gap without."], "caution": "Some of these results are doubtful; see the notes after them.", "structure": {"cell": {"a": 6.847, "c": 6.383}, "sites": [["Sc", "2a", 0, 0, 0], ["Pa", "2c", 0, 0.5, 0.25], ["Ge", "2b", 0, 0, 0.5], ["Ge", "2d", 0, 0.5, 0.75], ["O", "8i", 0.1853, 0, 0.6864], ["O", "8i", 0.3099, 0, 0.0651]], "relaxed_in": "r²SCAN", "starting_structure": "a calculated one from the Alexandria database"}, "values": {"refractive_index_at_long_wavelengths": 1.96, "electronic_permittivity": 3.84, "refractive_index_at_589_nm": 2.0, "refractive_index_at_589_nm_by_polarisation": {"across c": 1.98, "along c": 2.04}, "birefringence_at_long_wavelengths": 0.063, "birefringence_at_589_nm": 0.066, "abbe_number": 35, "onset_of_direct_absorption_at_1_per_μm_eV": 5.14, "onset_above_band_gap_eV": 0.03, "onset_of_direct_absorption_at_10_per_μm_eV": 5.22, "direct_absorption_at_589_nm_per_μm": 0, "efficiency_of_an_ideal_solar_cell_0.5_μm_thick_by_direct_absorption_percent": 0.0}, "ground_state": {"method": "r²SCAN", "program": "dft", "energy_above_hull_meV_per_atom": 41, "magnetic_order": "none"}, "notes_on_the_results": {"notes": ["Every transition is moved up by 1.44 eV, which makes the least direct gap 5.12 eV, as in HSE06. That is also its band gap, to within 0.02 eV.", "The transition across r²SCAN's least direct gap, at the zone-boundary point k = (0.5, 0, 0.5), is weak: its Kane energy 2|p|²/m is 0.15 eV, as a mean over polarisations (0.22 across c and 0.01 along c). That is summed over the 2 transitions within about 0.03 eV of the lowest. The first transition at that point whose mean Kane energy is 1 eV or more lies 3.05 eV higher. But absorption is strong just above that gap, so the transition across the least direct gap doesn't describe the edge.", "The polarisations' onsets lie close together: their spread, from where one reaches 1 per μm to where all do, is 0.03 eV.", "Up to 12 eV, the mean ε₂, smoothed by 0.1 eV, has peaks of 3.4 at 6.0 eV, 4.6 at 8.0 eV and 4.5 at 9.2 eV.", "Spin–orbit coupling, which is left out, narrows the least direct gap by 0.29 eV, and may move the onsets by as much."]}, "run_times": {"this_property": ["HSE06 single point with band energies (12 atoms, 32 k-points, bands at 2 k-points): 25 s on 16 vCPUs (Intel Xeon).", "r²SCAN single point with independent-particle optics (12 atoms, 5×5×5 k-mesh, 101 bands, k·p interpolation between the k-points): 77 s on 4 vCPUs (Intel Xeon).", "r²SCAN single point with independent-particle optics (12 atoms, 5×5×5 k-mesh, 1 k-point for the optics, 38 empty bands): 23 s on 4 vCPUs (Intel Xeon).", "Together these used 13 vCPU-minutes."]}}